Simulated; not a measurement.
{"formula": "PbCN2", "space_group": "Pnma", "property": "effective masses", "method": {"name": "r²SCAN+rVV10 without spin–orbit coupling or phonons, as the bare bands' conductivity masses, averaged over each edge's carriers at 300 K", "program": "The DFT code and BoltzTraP2 26.3.1", "known_error": "In our tests against HSE06 with spin–orbit coupling, r²SCAN's mean masses were 8% off for the electrons of 12 semiconductors and 13% off for the holes of nine, which were mostly too light."}, "notes": ["The layers lie in the ab plane.", "A carrier's mass is the harmonic mean over directions.", "The distance to the next band is the least at one k-point, among the states within 0.1 eV of the edge.", "Spin–orbit coupling on its heavy atoms can change the masses markedly.", "Coordinates of k are in the reciprocal axes of the conventional cell.", "The remaining notes are on the crystal's structure and ground state.", "With spin–orbit coupling a gap in r²SCAN+rVV10 is usually too narrow, so it needn't be nearer the real one than the gap without."], "caution": "The crystal's structure or ground state is in some doubt; see the notes after the results.", "structure": {"cell": {"a": 5.535, "b": 3.83, "c": 11.714}, "sites": [["Pb", "4c", 0.1097, 0.25, 0.1378], ["C", "4c", 0.3814, 0.25, 0.9005], ["N", "4c", 0.0812, 0.25, 0.6425], ["N", "4c", 0.1723, 0.25, 0.9392]], "relaxed_in": "r²SCAN+rVV10", "starting_structure": "a calculated one from the Materials Project"}, "values": {"electron_mass_mₑ": 0.51, "electron_masses_by_direction_mₑ": {"along c": 0.45, "along a": 0.48, "along b": 0.65}, "electron_mass_within_layers_mₑ": 0.55, "electron_density_of_states_mass_mₑ": 0.89, "effective_density_of_conduction_states_at_300_K_per_cm3": 2.1e+19, "conduction_bottom_at": "zone-boundary point k = (0.5, 0, 0.5)", "distance_to_the_next_conduction_band_eV": 0.0, "hole_mass_mₑ": 0.89, "hole_masses_by_direction_mₑ": {"along a": 0.43, "along b": 1.6, "along c": 2.4}, "hole_mass_within_layers_mₑ": 0.68, "hole_density_of_states_mass_mₑ": 4.8, "effective_density_of_valence_states_at_300_K_per_cm3": 2.6e+20, "valence_top_at": "near k = (0.22, 0, 0)", "distance_to_the_next_valence_band_eV": 0.0}, "ground_state": {"method": "r²SCAN+rVV10", "program": "dft", "energy_above_hull_meV_per_atom": 53, "magnetic_order": "none"}, "notes_on_the_results": {"notes": ["Two bands meet at the conduction bottom.", "The remaining notes are on the crystal's structure and ground state.", "Spin–orbit coupling narrows the gap in r²SCAN+rVV10 little, if at all. In our tests on such compounds of Pb, Bi or Po, that gap was typically 20 to 30% narrower than HSE06's, which may itself be too wide."]}, "run_times": {"this_property": ["r²SCAN+rVV10 single point with band energies, 6 runs (16 atoms, 32 k-points): from 9 s (bands at 50 k-points) to 16 s (bands at 320 k-points) on 16 vCPUs (AMD EPYC), summing to 74 s.", "r²SCAN+rVV10 single point with band energies (16 atoms, 32 k-points, bands at 2 k-points): 9 s on 4 vCPUs (AMD EPYC).", "BoltzTraP2, band interpolation and Boltzmann transport (16 atoms, 6 bands, 732 irreducible k-points): 20 s on 4 vCPUs (Intel Xeon).", "Together these used 22 vCPU-minutes."]}}